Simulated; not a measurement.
{"formula": "Rb3Fe(PO4)2", "space_group": "C2/m", "property": "orbital make-up of the electronic states", "method": {"name": "r²SCAN+U (U = 2.5 eV on Fe), with Löwdin's projections of the states", "program": "our DFT code", "known_error": "In our tests on eleven compounds of Cr to Ni, VASP's U, which acts on other orbitals than our DFT code's, gave the d states 1 to 9 points more of the valence edge, in one made the lowest empty state another band's, and moved the d states' centre up by up to 0.4 eV and the anion's p down by up to 0.6 in the five where those were compared, while another choice of orbitals often changes a share by 10 to 60% of itself."}, "notes": ["Our DFT code projects the states on free atoms' orbitals, made orthogonal by Löwdin's method, and our own script averages over energy, so counts and shares are approximate.", "A shell's centre is the mean energy of the middle 80% of its filled states, over all its element's atoms, and its marks are the means around their 10% and 90% points. Its count includes its share of the bonds, so a formally empty shell has one too.", "What a shell has below the lowest energy that is counted, as in the 2s bands of N, O and F, is left out, so its count can be short.", "Energies are from the valence-band top, and states are counted down to −12 eV, or −17 for Rb 4p. A shell may have gaps between its marks, so its centre is a mean and needn't be a level. Weight in a distant band can pull a mark far out, and the centre too.", "The U lowers the filled states of the shell that it acts on and raises the empty ones, so these figures depend on its size.", "The shares of the highest filled and the lowest empty state are means over any states that are degenerate with them. Those within 0.3 eV can differ, since a flatter band nearby can outweigh that state.", "The rest of the states lies in shells that aren't named, such as most elements' outer s, or in no orbital, as between the atoms. Most metals' empty p shells aren't projected on, so their neighbours' counts and shares take in part of that weight.", "These states are calculated without spin–orbit coupling, which would split Rb 4p.", "The remaining notes are on the crystal's structure and ground state.", "In our tests on oxides, the gap in r²SCAN with a U missed measured ones by 0.5 eV on average, and was about as often too wide as too narrow.", "r²SCAN+U can choose the wrong magnetic order, or give one to a crystal that really has none."], "structure": {"cell": {"a": 9.325, "b": 5.446, "c": 8.044, "beta": 90.48}, "sites": [["Rb", "2a", 0, 0, 0], ["Rb", "4i", 0.3435, 0, 0.7641], ["Fe", "2c", 0, 0, 0.5], ["P", "4i", 0.3253, 0, 0.297], ["O", "4i", 0.1619, 0, 0.3342], ["O", "4i", 0.3425, 0, 0.1087], ["O", "8j", 0.1039, 0.2666, 0.6301]], "relaxed_in": "r²SCAN+U (U = 2.5 eV on Fe)", "starting_structure": "a calculated one, made by putting other elements into a structure from the Materials Project or the Crystallography Open Database and relaxing it with the learned potential PET-OMat"}, "values": {"filled_shells": {"Rb 4p": {"electrons_per_atom": 6.0, "centre_eV": -9.05, "lower_mark_eV": -9.7, "upper_mark_eV": -8.3}, "Fe 3d": {"electrons_per_atom": 5.6, "centre_eV": -6.08, "lower_mark_eV": -8.1, "upper_mark_eV": -2.3}, "P 3p": {"electrons_per_atom": 1.1, "centre_eV": -4.78, "lower_mark_eV": -7.4, "upper_mark_eV": -2.3}, "O 2p": {"electrons_per_atom": 5.1, "centre_eV": -2.53, "lower_mark_eV": -6.5, "upper_mark_eV": -0.3}}, "shares_within_0.3_eV_of_the_valence_band_top_percent": {"O 2p": 97, "Fe 3d": 1, "the rest": 2}, "shares_within_0.3_eV_of_the_conduction_band_bottom_percent": {"Fe 3d": 89, "O 2p": 9, "P 3p": 1, "the rest": 1}, "shares_of_the_highest_filled_state_percent": {"O 2p": 98, "Fe 3d": 1, "the rest": 1}, "shares_of_the_lowest_empty_state_percent": {"Fe 3d": 91, "O 2p": 6, "P 3p": 1, "the rest": 1}}, "ground_state": {"method": "r²SCAN+U", "program": "our DFT code", "energy_above_hull_meV_per_atom": 0, "magnetic_order": "antiferromagnetic"}, "notes_on_the_results": {"notes": ["The highest energy at which Rb 4p holds most of the states is −8.56 eV, with no empty range between that and the next filled states."]}, "run_times": {"this_property": ["Our DFT code, r²SCAN+U single point with density of states (28 atoms, 45 k-points, 462-point k-mesh for the density of states, spin-polarised): 3.6 min on 16 vCPUs (Intel Xeon)."]}}